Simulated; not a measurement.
{"formula": "K2SeO4", "space_group": "Pnma", "property": "electric field gradients and quadrupole couplings", "method": {"name": "r²SCAN", "program": "dft", "known_error": "In our tests on 74 crystals, 83 quadrupole couplings of various elements lay typically 10% from the measured ones, and within 25% four times in five, though small ones can be far off."}, "notes": ["The gradients are for atoms at rest. Vzz is the tensor's principal value of largest size. A coupling is the size of eQVzz/h, for the isotope's tabulated quadrupole moment Q (Stone, IAEA, INDC(NDS)-0833, 2021). A site's number counts its element's sites in the structure's order.", "The remaining notes are on the crystal's structure and ground state.", "The gap in r²SCAN is typically 20 to 30% too narrow, by our tests."], "values": {"sites": {"K1": {"Vzz_1e21_V_per_m2": -1.31, "asymmetry": 0.65, "Vzz_axis": "at 45° to its shortest bond (to O)", "isotope": "39K", "quadrupole_coupling_size_MHz": 1.91, "highest_NQR_line_MHz": 1.02}, "K2": {"Vzz_1e21_V_per_m2": 0.8, "asymmetry": 0.58, "Vzz_axis": "at 70° to its shortest bond (to O)", "isotope": "39K", "quadrupole_coupling_size_MHz": 1.17, "highest_NQR_line_MHz": 0.617}, "Se": {"Vzz_1e21_V_per_m2": -0.94, "asymmetry": 0.73}, "O1": {"Vzz_1e21_V_per_m2": 16.6, "asymmetry": 0.01, "isotope": "17O", "quadrupole_coupling_size_MHz": 10.3, "highest_NQR_line_MHz": 3.08}, "O2": {"Vzz_1e21_V_per_m2": 17.0, "asymmetry": 0.04, "isotope": "17O", "quadrupole_coupling_size_MHz": 10.5, "highest_NQR_line_MHz": 3.16}, "O3": {"Vzz_1e21_V_per_m2": 16.5, "asymmetry": 0.03, "isotope": "17O", "quadrupole_coupling_size_MHz": 10.2, "highest_NQR_line_MHz": 3.07}}}, "structure": {"cell": {"a": 7.628, "b": 5.954, "c": 10.422}, "sites": [["K", "4c", 0.0043, 0.25, 0.2055], ["K", "4c", 0.3353, 0.25, 0.9183], ["Se", "4c", 0.2774, 0.25, 0.5795], ["O", "4c", 0.192, 0.25, 0.4336], ["O", "4c", 0.4922, 0.25, 0.5738], ["O", "8d", 0.2068, 0.024, 0.655]], "relaxed_in": "r²SCAN", "starting_structure": "a measured one from the Crystallography Open Database"}, "ground_state": {"method": "r²SCAN", "program": "dft", "energy_above_hull_meV_per_atom": 0, "magnetic_order": "none"}, "run_times": {"this_property": ["r²SCAN single point with electric field gradients (28 atoms, 80 k-points): 10 s on 16 vCPUs (AMD EPYC)."]}}